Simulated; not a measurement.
{"formula": "Cs2CdGe3Se8", "space_group": "P2_12_12_1", "property": "relaxed structure and ground state", "method": {"name": "RPBE", "program": "dft", "in_general": "The crystal is relaxed with density functional theory in a plane-wave PAW code, using RPBE, a GGA functional, with spin. DFT starts from a learned potential's guess (PET-MAD or PET-OMat) where that lies near the starting structure, and from the starting structure too where the guess goes far. A few collinear magnetic orders are tried wherever a moment survives, and the relaxation keeps the starting symmetry unless such an order lowers it. All this is at 0 K, for perfectly ordered crystals, without zero-point energy, spin–orbit coupling, a Hubbard U or long-range dispersion forces."}, "structure": {"cell": {"a": 8.084, "b": 15.052, "c": 18.556}, "sites": [["Cs", "4a", 0.2148, 0.223, 0.3422], ["Cs", "4a", 0.2426, 0.1232, 0.9397], ["Cd", "4a", 0.018, -0.01, 0.6453], ["Ge", "4a", 0.0273, 0.5344, 0.3512], ["Ge", "4a", 0.2277, 0.5403, 0.6832], ["Ge", "4a", 0.2395, 0.5435, 0.0234], ["Se", "4a", -0.01, 0.938, 0.2564], ["Se", "4a", 0.0135, 0.4281, 0.4528], ["Se", "4a", 0.0017, 0.1033, 0.7591], ["Se", "4a", 0.01, 0.0956, 0.525], ["Se", "4a", 0.2033, 0.3876, 0.6396], ["Se", "4a", 0.2166, 0.1221, 0.1462], ["Se", "4a", 0.2346, 0.3895, 0.0655], ["Se", "4a", 0.238, 0.3732, 0.8519]], "relaxed_in": "RPBE", "starting_structure": "a measured one from the Crystallography Open Database", "before_relaxation": {"space_group": "P2_12_12_1", "cell": {"a": 7.705, "b": 12.682, "c": 17.821}, "sites": [["Cs", "4a", 0.2319, 0.1877, 0.3469], ["Cs", "4a", 0.2455, 0.1227, 0.9483], ["Cd", "4a", 0.0206, 0.0009, 0.6529], ["Ge", "4a", 0.0205, 0.527, 0.3455], ["Ge", "4a", 0.2355, 0.5508, 0.6759], ["Ge", "4a", 0.2397, 0.5618, 0.0166], ["Se", "4a", 0.002, 0.9136, 0.2626], ["Se", "4a", 0.0029, 0.4026, 0.4477], ["Se", "4a", 0.0079, 0.1244, 0.7716], ["Se", "4a", 0.0149, 0.1254, 0.5337], ["Se", "4a", 0.2187, 0.3691, 0.6398], ["Se", "4a", 0.2219, 0.1349, 0.1502], ["Se", "4a", 0.2316, 0.3803, 0.0514], ["Se", "4a", 0.2381, 0.3667, 0.8421]]}}, "values": {"volume_Å3_per_atom": 40.32, "density_g_per_cm3": 3.61, "formation_energy_eV_per_atom": -0.644, "band_gap_eV": 1.65, "least_direct_gap_eV": 1.65, "magnetic_order": "none"}, "measured": ["The calculation began from the structure of COD 4001810 (Morris et al., Chemistry of Materials, 2013, doi:10.1021/cm401817r)."], "notes_on_the_results": {"notes": ["Relaxed Cs₂CdGe₃Se₈: space group P2_12_12_1, 56 atoms in the primitive cell, 40.32 Å³ per atom, 3.61 g/cm³", "Neighbours: Cs1 has 8 Se at 3.94 to 4.47 Å [2 more Se at 4.92 to 5.05 Å]. Cs2 has 8 Se at 3.84 to 4.17 Å [1 more Se at 4.64 Å]. Cd has 4 Se (2 at 2.72, 1 at 2.73 and 1 at 2.74 Å) [CdSe₄ tetrahedron, angles 101 to 115°]. Ge1, Ge2 and Ge3 have 4 Se at 2.34 to 2.48 Å [GeSe₄ tetrahedron, angles 97 to 118°]. Se1, Se2, Se5 and Se7 have 2 Ge at 2.42 to 2.48 Å (83 to 105° apart) and 2 Cs at 3.98 to 4.47 Å. Se3 and Se6 have 1 Ge at 2.34 to 2.37 Å, 1 Cd at 2.72 to 2.73 Å (Ge–Se–Cd 98 to 108°) and 2 Cs at 3.84 to 3.97 Å. Se4 has 1 Ge at 2.34 Å, 1 Cd at 2.74 Å (Ge–Se–Cd 98°) and 3 Cs (1 at 4.17, 1 at 4.23 and 1 at 4.38 Å). Se8 has 1 Ge at 2.35 Å, 1 Cd at 2.72 Å (Ge–Se–Cd 103°) and 1 Cs at 4.10 Å. The shortest Ge–Ge distance is 3.23 Å and Cd–Ge 3.83 Å.", "DFT ends in this structure from a learned potential's guess, which lay near the starting structure.", "Formation energy: −0.644 eV per atom, from bcc Cs (space group Im-3m), hcp Cd (space group P6_3/mmc), Ge (space group Fd-3m) and trigonal Se (space group P3_121).", "Magnetism: no moments survive from a start with parallel spins.", "Band gap (RPBE): 1.65 eV, direct, at Γ."]}, "run_times": {"this_calculation": ["The learned potential PET-MAD, first guess at the structure, which DFT may not use (56 atoms): 22 s on 4 vCPUs (AMD EPYC).", "RPBE single point (56 atoms, 6 k-points, spin-polarised): 56 s on 16 vCPUs (AMD EPYC).", "RPBE relaxation, 3 runs (56 atoms): from 80 s (24 k-points, 2 steps) to 2.1 min (6 k-points, 9 steps) on 16 vCPUs (AMD EPYC), summing to 5.2 min.", "RPBE single point with band energies, 2 runs (56 atoms, 4 k-points): 37 s (bands at 7 k-points) and 3.3 min (bands at 68 k-points) on 16 vCPUs (AMD EPYC).", "Together these used 2.7 vCPU-hours."]}}